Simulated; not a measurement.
{"formula": "RbGaPaBr6", "space_group": "P-31c", "property": "relaxed structure and formation energy", "method": {"name": "r²SCAN+rVV10", "program": "dft", "known_error": "On compounds of Pa to Cm in our tests, with or without rVV10, it missed over 50 measured formation enthalpies by 0.07 to 0.08 eV per atom and 147 volumes by 2.2% on average. Its competing phases and elements may have used any of our builds. Put on one zero, their energies agreed within 0.13 meV per atom in nine of ten, but about one magnetic run in fifty ended in another state."}, "notes": ["A learned potential took the relaxation's first steps, and DFT finished it. No distortion of lower symmetry was looked for, except any that an order of spins or orbitals brings, so the crystal may be unstable against one.", "The values with spin–orbit coupling rest on a further run, with no atom moved and the spins started along c. All the others leave it out. With Pa to Cm we haven't tested the coupling's effect on the formation energy against measurement, and it can differ much between functionals and between programs.", "The hull is built from a list of measured and predicted phases of these elements, in the same method. Most of those were relaxed by a learned potential and then loosely by DFT, which in a few left the potential's cell as it was.", "In our tests the cohesive energies of Th to Cm missed by up to 1 eV per atom.", "Our list of phases has no other structure of this formula, so none was compared.", "Few compounds of Pa have been made, so a missing competing phase is likelier than usual.", "A partly filled 5f shell has several states in r²SCAN, and a calculation can end in one that is up to 0.1 eV per atom above the lowest, with another gap and another ranking of the magnetic orders.", "The moments on protactinium are the spins alone, without the orbital moment, which opposes the spin and is usually as large or larger. The real moments on protactinium, and their order, may be quite different, or they may vanish.", "Protactinium has no stable isotope, so this crystal is radioactive.", "With spin–orbit coupling a gap in r²SCAN+rVV10 is usually too narrow, so it needn't be nearer the real one than the gap without.", "r²SCAN+rVV10 can choose the wrong magnetic order, or give one to a crystal that really has none."], "caution": "Some of these results are doubtful; see the notes after them.", "values": {"formation_energy_eV_per_atom": -1.501, "energy_above_hull_meV_per_atom": 61, "cohesive_energy_eV_per_atom": 3.68, "band_gap_eV": 1.28, "gap_is_direct": true, "least_direct_gap_eV": 1.28, "density_g_per_cm3": 4.1, "volume_Å3_per_atom": 39.0, "magnetic_order": "ferromagnetic", "kind_of_order_is_decided_in_this_method": false, "net_moment_μB_per_formula_unit": 1.0, "formation_energy_with_spin_orbit_eV_per_atom": -1.497, "band_gap_with_spin_orbit_eV": 1.03, "dimensions_of_bonding": 3, "is_polar": false, "nearest_neighbours_Å": {"Pa–Br": 2.81, "Ga–Br": 3.07, "Rb–Br": 3.37}, "neighbours": {"Rb": "6 Br at 3.37 Å [RbBr₆ octahedron, angles 85 to 95°]", "Ga": "6 Br at 3.07 Å [GaBr₆ octahedron, angles 76 to 95°]", "Pa": "6 Br at 2.81 Å [PaBr₆ octahedron, angles 85 to 94°]", "Br": "1 Pa at 2.81 Å, 1 Ga at 3.07 Å and 1 Rb at 3.37 Å"}, "lowest_mixture_of_other_formulas": [{"formula": "PaBr4", "space_group": "I4_1/a", "share_of_atoms": 0.37, "formation_energy_eV_per_atom": -1.688, "structure_is_by_analogy": true}, {"formula": "Rb2PaBr6", "space_group": "P2_1/c", "share_of_atoms": 0.333, "formation_energy_eV_per_atom": -1.897, "structure_is_from": "Alexandria"}, {"formula": "RbGaBr4", "space_group": "P2_1/c", "share_of_atoms": 0.222, "formation_energy_eV_per_atom": -1.372, "structure_is_by_analogy": true}, {"formula": "Ga", "share_of_atoms": 0.074}], "energy_above_that_mixture_meV_per_atom": 61}, "structure": {"cell": {"a": 7.765, "c": 13.444}, "sites": [["Rb", "2b", 0, 0, 0], ["Ga", "2c", "1/3", "2/3", 0.25], ["Pa", "2d", "2/3", "1/3", 0.25], ["Br", "12i", 0.0255, 0.3832, 0.6305]], "relaxed_in": "r²SCAN+rVV10", "before_relaxation": {"source": "a calculated one from the Alexandria database", "space_group": "P-31c", "cell": {"a": 7.862, "c": 14.495}, "sites": [["Rb", "2b", 0, 0, 0], ["Ga", "2c", "1/3", "2/3", 0.25], ["Pa", "2d", "2/3", "1/3", 0.25], ["Br", "12i", 0.03, 0.3827, 0.6387]]}}, "notes_on_the_results": {"notes": ["Through its 6 Br, Ga shares edges with 3 Pa. Through its 6 Br, Pa shares edges with 3 Ga. That count leaves out Rb.", "The formation energy is relative to bcc Rb, α-Ga, tetragonal Pa and solid Br₂.", "The PaBr₄ in the mixture lies 4 meV per atom below a measured form, which is in space group I4_1/amd (COD 1527192).", "The magnetic order is undecided, since the lowest states are too close to rank with confidence. The spins lie 7.8 Å or more apart and hardly couple, so they would be paramagnetic at all but the lowest temperatures.", "The band gap is direct, at a point near k = (0.64, −0.32, 0.49). Both edges of the gap belong to the majority spin. The valence bands are as high at Γ, to within 0.01 eV. r²SCAN puts the filled 5f levels of protactinium too high and the empty ones too low, so the real gap may be much wider than r²SCAN's, as it was by 1.5 to 2 eV in our tests of three dioxides. Here k is in the reciprocal axes of the conventional cell."]}, "run_times": {"relaxation_and_ground_state": ["The learned potential PET-MAD, first guess at the structure, which DFT may not use (18 atoms): 16 s on 4 vCPUs (Intel Xeon).", "r²SCAN+rVV10 single point, 5 runs (18 atoms): from 19 s (12 k-points, light settings) to 39 s (12 k-points, spin-polarised, light settings) on 4 vCPUs (Intel Xeon), summing to 2.4 min.", "r²SCAN+rVV10 single point, 10 runs (spin-polarised, light settings): from 9 s (18 atoms, 32 k-points) to 52 s (36 atoms, 16 k-points) on 16 vCPUs, summing to 3.8 min.", "r²SCAN+rVV10 relaxation, 6 runs (spin-polarised): from 16 s (18 atoms, 18 k-points, 2 steps) to 99 s (36 atoms, 12 k-points, 7 steps) on 16 vCPUs (Intel Xeon), summing to 4.5 min.", "r²SCAN+rVV10 single point with band energies, 3 runs (18 atoms, spin-polarised): from 18 s (12 k-points, bands at 14 k-points) to 46 s (75 k-points, bands at 32 k-points) on 16 vCPUs (Intel Xeon), summing to 83 s.", "r²SCAN+rVV10+SOC single point with band energies, 2 runs (18 atoms, 12 k-points): 28 s (with a search for the band edges over many further k-points) and 30 s (bands at 14 k-points) on 16 vCPUs.", "Together these used 3.0 vCPU-hours."]}}